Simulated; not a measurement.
{"formula": "SmRuAsO", "space_group": "P4/nmm", "property": "Raman spectrum", "method": {"name": "harmonic modes at Γ, from force constants by perturbation theory in r²SCAN", "program": "Our DFT code, with our own scripts for the modes and their symmetries", "known_error": "In our tests on 8 metals, half of 23 measured Raman lines were met within 2.1%, but three were 13 to 15% off."}, "notes": ["Only a few kinds of bond are examined in naming a mode's motion, so it may also stretch others.", "The lines' areas aren't calculated.", "The k-points can move a metal's low modes far: in our tests a denser mesh raised one by half in one metal, and made a large imaginary one real in another.", "Our tests of these vibrations against measurement had no crystal with a partly filled 4f shell in the core.", "The remaining notes are on the crystal's structure and ground state.", "Sm is calculated as trivalent, with its 4f electrons held in the core, so their moment and levels are left out. Its PAW file is pslibrary's, regenerated with an added f projector that was set by agreement with VASP."], "caution": "Some of these results are doubtful; see the notes after them.", "structure": {"origin_choice": 2, "cell": {"a": 4.062, "c": 8.245}, "sites": [["Sm", "2c", 0.25, 0.25, 0.3654], ["Ru", "2a", 0.75, 0.25, 0], ["As", "2c", 0.25, 0.25, 0.8412], ["O", "2b", 0.75, 0.25, 0.5]], "relaxed_in": "r²SCAN", "starting_structure": "a calculated one from the Materials Project"}, "values": {"lines_allowed_by_symmetry": 8, "strongest_line_cm-1": null, "strongest_line_percent_of_area": null, "strongest_line_efficiency_1e-9_per_cm_per_sr": null, "total_efficiency_1e-9_per_cm_per_sr": null, "lines": [{"frequency_cm-1": 121, "symmetry": "Eg", "kinetic_energy_and_motion": "Sm 98%"}, {"frequency_cm-1": 147, "symmetry": "Eg", "kinetic_energy_and_motion": "As 61%, Ru 38%"}, {"frequency_cm-1": 177, "symmetry": "A1g", "kinetic_energy_and_motion": "Sm 99%"}, {"frequency_cm-1": 178, "symmetry": "B1g", "kinetic_energy_and_motion": "Ru 100%"}, {"frequency_cm-1": 237, "symmetry": "A1g", "kinetic_energy_and_motion": "As 99%; stretches Ru–As"}, {"frequency_cm-1": 280, "symmetry": "Eg", "kinetic_energy_and_motion": "Ru 61%, As 39%; stretches Ru–As"}, {"frequency_cm-1": 358, "symmetry": "B1g", "kinetic_energy_and_motion": "O 100%; stretches Sm–O"}, {"frequency_cm-1": 479, "symmetry": "Eg", "kinetic_energy_and_motion": "O 99%; stretches Sm–O"}], "optical_modes_by_where_symmetry_allows_them": {"Raman": "2A1g + 2B1g + 4Eg", "infrared": "3A2u + 3Eu"}}, "ground_state": {"method": "r²SCAN", "program": "our DFT code", "energy_above_hull_meV_per_atom": 0, "magnetic_order_without_4f_moments": "none"}, "notes_on_the_results": {"notes": ["In r²SCAN the crystal has no gap, so any laser would be in resonance.", "A separate calculation of its harmonic spectrum, by frozen waves, found no imaginary mode at its own wavevectors."]}, "run_times": {"this_property": ["Our DFT code, r²SCAN DFPT Γ-point phonons with their ground state (8 atoms, 648 k-points): 6.0 min on 16 vCPUs (Intel Xeon)."]}}